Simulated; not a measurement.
{"formula": "CoSbO4", "space_group": "Cmmm", "property": "spin–orbit splittings at the band edges", "method": {"name": "r²SCAN with spin–orbit coupling", "program": "dft", "known_error": "In our tests on 11 semiconductors with no atom heavier than tellurium, r²SCAN's split-off energies were typically 5% under the measured ones (in Carrier and Wei, arXiv:cond-mat/0403409), while its gaps are usually too narrow, and its spin splittings have had only one test against measurement (Sakano et al., arXiv:1205.3005)."}, "notes": ["The bands, and so the gap, were made self-consistent with spin–orbit coupling, with no atom moved.", "The crystal has an inversion, which with time reversal keeps every level twofold, so no band's spins are split.", "Coordinates of k are in the reciprocal axes of the conventional cell.", "The remaining notes are on the crystal's structure and ground state.", "In a compound of low-spin Fe, Co or Ni without moments, the gap in r²SCAN+U can be too wide as well as too narrow."], "caution": "The crystal's structure or ground state is in some doubt; see the notes after the results.", "values": {"r²SCAN_gap_without_the_coupling_eV": 0.24, "r²SCAN_gap_with_the_coupling_eV": 0.26, "valence_top_at": "zone-boundary point k = (0, 1, 0)", "conduction_bottom_at": "zone-boundary point k = (0, 1, 0)", "valence_spin_splitting_meV": 0, "valence_spin_splitting_coefficient_α_eV_Å": 0, "conduction_spin_splitting_meV": 0, "conduction_spin_splitting_coefficient_α_eV_Å": 0}, "structure": {"cell": {"a": 6.268, "b": 6.355, "c": 3.055}, "sites": [["Co", "2a", 0, 0, 0], ["Sb", "2c", 0.5, 0, 0.5], ["O", "4h", 0.1881, 0, 0.5], ["O", "4i", 0, 0.2995, 0]], "relaxed_in": "r²SCAN+U (U = 2.3 eV on Co)", "starting_structure": "a calculated one from the Open Quantum Materials Database"}, "ground_state": {"method": "r²SCAN+U", "program": "dft", "energy_above_hull_meV_per_atom": 66, "magnetic_order": "none"}, "notes_on_the_results": {"notes": ["Without the coupling, neither edge is a threefold level that lies clear of the other bands, so no split-off energy is given.", "The remaining notes are on the crystal's structure and ground state.", "Another structure of this formula, one built by analogy with a form of RhSbO₄, in space group I4_1md, lies 36 meV per atom below the crystal."]}, "run_times": {"this_property": ["r²SCAN single point, 2 runs (6 atoms): 7 s (144 k-points) and 8 s (600 k-points) on 4 vCPUs (AMD EPYC).", "r²SCAN single point with band energies, 2 runs (6 atoms, 350 k-points): 4 s (bands at 4 k-points) and 8 s (bands at 283 k-points) on 4 vCPUs (AMD EPYC).", "r²SCAN+SOC single point with band energies (6 atoms, 216 k-points, with a search for the band edges over many further k-points): 7 s on 16 vCPUs (AMD EPYC).", "Together these used 3.7 vCPU-minutes."]}}